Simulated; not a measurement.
{"formula": "Ga2GeBr8", "space_group": "C2/m", "property": "orbital make-up of the electronic states", "method": {"name": "r²SCAN+rVV10, with Löwdin's projections of the states", "program": "our DFT code", "known_error": "In our tests on 61 crystals, our DFT code and VASP agreed within 0.05 eV on a centre and 1 point on a share nine times in ten, but another choice of orbitals often changes a share by 10 to 60% of itself, and typically moves a centre by 0.1 eV, or by 0.3 for an early metal's d and 0.7 for a metal's p."}, "notes": ["Our DFT code projects the states on free atoms' orbitals, made orthogonal by Löwdin's method, and our own script averages over energy, so counts and shares are approximate.", "A shell's centre is the mean energy of the middle 80% of its filled states, over all its element's atoms, and its marks are the means around their 10% and 90% points. Its count includes its share of the bonds, so a formally empty shell has one too.", "Energies are from the valence-band top, and states are counted down to −17 eV. A shell may have gaps between its marks, so its centre is a mean and needn't be a level. Weight in a distant band can pull a mark far out, and the centre too.", "The shares of the highest filled and the lowest empty state are means over any states that are degenerate with them. Those within 0.3 eV can differ, since a flatter band nearby can outweigh that state.", "The rest of the states lies in shells that aren't named, such as most elements' outer s, or in no orbital, as between the atoms.", "These states are calculated without spin–orbit coupling, which would split Br 4p.", "The remaining notes are on the crystal's structure and ground state.", "The gap of a halide in r²SCAN+rVV10 is typically 25 to 35% too narrow, by our tests."], "caution": "The crystal's structure or ground state is in some doubt; see the notes after the results.", "values": {"filled_shells": {"Ga 4s": {"electrons_per_atom": 1.0, "centre_eV": -7.6, "lower_mark_eV": -15.0, "upper_mark_eV": -5.7}, "Ga 4p": {"electrons_per_atom": 1.6, "centre_eV": null, "lower_mark_eV": null, "upper_mark_eV": -2.4}, "Ge 4s": {"electrons_per_atom": 2.0, "centre_eV": -5.99, "lower_mark_eV": -8.2, "upper_mark_eV": -0.2}, "Ge 4p": {"electrons_per_atom": 1.6, "centre_eV": null, "lower_mark_eV": null, "upper_mark_eV": -2.0}, "Br 4p": {"electrons_per_atom": 5.3, "centre_eV": -2.0, "lower_mark_eV": -4.3, "upper_mark_eV": -0.7}}, "shares_within_0.3_eV_of_the_valence_band_top_percent": {"Br 4p": 78, "Ge 4s": 20, "Ga 4p": 1, "the rest": 1}, "shares_within_0.3_eV_of_the_conduction_band_bottom_percent": {"Ga 4s": 38, "Br 4p": 36, "Ge 4p": 13, "Ga 4p": 1, "the rest": 11}, "shares_of_the_highest_filled_state_percent": {"Br 4p": 77, "Ge 4s": 22, "the rest": 1}, "shares_of_the_lowest_empty_state_percent": {"Ga 4s": 39, "Br 4p": 36, "Ge 4p": 12, "the rest": 12}}, "structure": {"cell": {"a": 13.557, "b": 8.05, "c": 6.405, "beta": 93.86}, "sites": [["Ga", "4i", 0.1803, 0, 0.6263], ["Ge", "2a", 0, 0, 0], ["Br", "4i", 0.1776, 0, 0.2581], ["Br", "4i", 0.3423, 0, 0.7517], ["Br", "8j", 0.0905, 0.2304, 0.7455]], "relaxed_in": "r²SCAN+rVV10", "starting_structure": "a calculated one from the Open Quantum Materials Database"}, "ground_state": {"method": "r²SCAN+rVV10", "program": "our DFT code", "energy_above_hull_meV_per_atom": 12, "magnetic_order": "none"}, "notes_on_the_results": {"notes": ["Part of Ga 4p lies far down, among the s bands, which pull its lower mark down to −14.9 eV, and can pull its centre too, which comes out at −6.69 eV, so neither is given as a value.", "Part of Ge 4p lies far down, among the s bands, which pull its lower mark down to −13.1 eV, and can pull its centre too, which comes out at −4.01 eV, so neither is given as a value.", "The remaining notes are on the crystal's structure and ground state.", "The crystal's relaxation moved far from the starting structure.", "The crystal lies 12 meV per atom above another structure of this formula, one from Alexandria in space group C2/c."]}, "run_times": {"this_property": ["Our DFT code, r²SCAN+rVV10 single point with density of states (11 atoms, 4×4×4 k-mesh, 576-point k-mesh for the density of states): 20 s on 16 vCPUs (AMD EPYC)."]}}